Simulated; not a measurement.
{"formula": "Sr2MnGaO5", "space_group": "Ima2", "property": "refractive index and optical absorption", "method": {"name": "r²SCAN+U by independent particles, moved to HSE06's gap, without excitons, local fields, phonons or spin–orbit coupling", "program": "dft", "known_error": "We have no test on magnets, and in our tests on 54 other crystals with direct gaps over 1.2 eV, it missed the refractive index measured below the gap by 3% on average."}, "notes": ["In a magnet one shift for all transitions is crude, and those within an ion's own shell, which colour many such crystals, are missing.", "The onsets share the error of HSE06's gap. In our tests on 44 magnetic insulators of 3d metals, HSE06 missed the measured gap, mostly an edge of absorption, by 0.7 eV on average, and was usually too wide.", "The remaining notes are on the crystal's structure and ground state.", "In our tests on oxides, the gap in r²SCAN with a U missed measured ones by 0.5 eV on average, and was about as often too wide as too narrow.", "r²SCAN+U can choose the wrong magnetic order, or give one to a crystal that really has none."], "caution": "The crystal's structure or ground state is in some doubt; see the notes after the results.", "structure": {"cell": {"a": 16.329, "b": 5.498, "c": 5.355}, "sites": [["Sr", "8c", 0.1121, 0.0135, 0], ["Mn", "4a", 0, 0, 0.4973], ["Ga", "4b", 0.25, 0.5695, 0.04], ["O", "4b", 0.25, 0.6222, 0.3882], ["O", "8c", 0.0049, 0.7484, 0.2483], ["O", "8c", 0.1457, 0.0422, 0.4804]], "relaxed_in": "r²SCAN+U (U = 1.7 eV on Mn)", "starting_structure": "a calculated one from the Materials Project"}, "values": {"refractive_index_at_long_wavelengths": 1.94, "electronic_permittivity": 3.77, "refractive_index_at_589_nm": 2.0, "refractive_index_at_589_nm_by_polarisation": {"along a": 1.92, "along b": 2.05, "along c": 2.02}, "birefringence_at_long_wavelengths": 0.095, "birefringence_at_589_nm": 0.128, "abbe_number": 21, "onset_of_direct_absorption_at_1_per_μm_eV": 3.19, "onset_above_band_gap_eV": 0.31, "onset_of_direct_absorption_at_10_per_μm_eV": 3.84, "direct_absorption_at_589_nm_per_μm": 0, "efficiency_of_an_ideal_solar_cell_0.5_μm_thick_by_direct_absorption_percent": 2.6}, "ground_state": {"method": "r²SCAN+U", "program": "dft", "energy_above_hull_meV_per_atom": 0, "magnetic_order": "antiferromagnetic"}, "notes_on_the_results": {"notes": ["Every transition is moved up by 1.38 eV, which makes the least direct gap 3.01 eV, as in HSE06. The band gap in HSE06 is 2.87 eV, and without phonons nothing is absorbed between the two.", "The transition across r²SCAN+U's least direct gap, at Γ, is forbidden or nearly so: its Kane energy 2|p|²/m is under 0.01 eV. The first transition at that point whose mean Kane energy is 1 eV or more lies 2.46 eV higher.", "Some polarisation reaches 1 per μm at 3.15 eV, and at 5.25 eV all of them do, a spread of 2.10 eV. By axis, it is first reached at 5.25 eV along a, 3.15 eV along b and 3.18 eV along c.", "Up to 10 eV, the mean ε₂, smoothed by 0.1 eV, has peaks of 1.2 at 4.0 eV and 4.4 at 6.5 eV.", "Sunlight (AM1.5G) offers 2.6 mA/cm² above the band gap of 2.87 eV, of which a film 500 nm thick on a mirror, with no reflection at its front, absorbs 1.1 by direct transitions. With only the radiative loss of a perfect absorber with that gap, a film's efficiency would be 2.6%.", "The remaining notes are on the crystal's structure and ground state.", "The crystal's relaxation began in space group C2 with 18 atoms in the primitive cell, and ended within 0.03 Å of the higher symmetry of space group Ima2.", "Against the structure on which the magnetic orders were first compared, the lowest one's relaxation strains the crystal by up to 2.2% and shifts atoms by up to 0.06 Å."]}, "run_times": {"this_property": ["HSE06 single point with band energies (18 atoms, 32 k-points, bands at 4 k-points, spin-polarised): 65 s on 16 vCPUs (AMD EPYC).", "r²SCAN+U single point with independent-particle optics (18 atoms, 147 k-points, 161 bands, k·p interpolation between the k-points, spin-polarised): 89 s on 16 vCPUs (AMD EPYC).", "r²SCAN+U single point with independent-particle optics (18 atoms, 147 k-points, 1 k-point for the optics, 56 empty bands, spin-polarised): 61 s on 16 vCPUs (AMD EPYC).", "Together these used 57 vCPU-minutes."]}}